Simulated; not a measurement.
{"formula": "Co2TaGa", "space_group": "Fm-3m", "property": "magnetocrystalline anisotropy and orbital moments", "method": {"name": "r²SCAN with spin–orbit coupling, by second variation with a local stand-in for r²SCAN's exchange–correlation kernel in the spins' response", "program": "dft", "known_error": "We haven't tested its orbital moments against measurements."}, "notes": ["Orbital moments are means over a site's atoms, within atomic spheres, in second variation, and positive where parallel to the atom's spin.", "The finest k-mesh has 729 points, with 42 empty bands and a smearing of 0.1 eV.", "The remaining notes are on the crystal's structure and ground state.", "r²SCAN can give a metal moments that are too large, or that the real one lacks, and can choose the wrong order."], "values": {"anisotropy_constant_MJ_per_m3": null, "spin_magnetisation_T": 0.45, "orbital_moments_μB": {"spins along a": {"Co": 0.049, "Ta": 0.002}}}, "structure": {"cell": {"a": 5.912}, "sites": [["Co", "8c", 0.25, 0.25, 0.25], ["Ta", "4a", 0, 0, 0], ["Ga", "4b", 0.5, 0.5, 0.5]], "relaxed_in": "r²SCAN", "starting_structure": "a measured one from the Crystallography Open Database"}, "ground_state": {"method": "r²SCAN", "program": "dft", "energy_above_hull_meV_per_atom": 0, "magnetic_order": "ferromagnetic"}, "notes_on_the_results": {"notes": ["Spin–orbit coupling is added to the collinear state by second variation. In r²SCAN the spin moments within atomic spheres are Co 1.16, Ta −0.10 μB.", "The crystal and its order are cubic, so to second order in the coupling no direction is favoured. The fourth-order constant that is left isn't calculated. In a metal it is usually some hundredths of a MJ/m³, but can be much more where an atom has a large orbital moment."]}, "run_times": {"this_property": ["r²SCAN single point with force-theorem magnetic anisotropy (4 atoms, 9×9×9 k-mesh, spin-polarised): 24 s on 4 vCPUs (AMD EPYC)."]}}